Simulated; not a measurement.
{"formula": "CaNi2Al3", "space_group": "P6/mmm", "property": "relaxed structure and formation energy", "method": {"name": "r²SCAN", "program": "dft", "known_error": "On alloys and other crystals with few anions or none in our tests, it missed measured formation enthalpies by 0.05 eV per atom and volumes by 1.5% on average. Its competing phases and elements may have used any of our builds. Put on one zero, their energies agreed within 0.13 meV per atom in nine of ten, but about one magnetic run in fifty ended in another state."}, "notes": ["A learned potential took the relaxation's first steps, and DFT finished it. No distortion of lower symmetry was looked for, except any that an order of spins or orbitals brings, so the crystal may be unstable against one.", "The hull is built from a list of measured and predicted phases of these elements, in the same method. Most of those were relaxed by a learned potential and then loosely by DFT, which in a few left the potential's cell as it was.", "In our tests the cohesive energies of 22 transition metals missed by 0.4 eV per atom on average, and a compound carries its elements' errors in proportion.", "The states at the Fermi level are averaged over about 0.1 eV.", "A label such as Ca1 counts that element's sites, in the structure's order.", "The formation energy is relative to fcc Ca, ferromagnetic fcc Ni and fcc Al."], "structure": {"cell": {"a": 9.051, "c": 4.047}, "sites": [["Ca", "1a", 0, 0, 0], ["Ca", "2d", "1/3", "2/3", 0.5], ["Ni", "6l", 0.1792, 0.3584, 0], ["Al", "3f", 0.5, 0, 0], ["Al", "6k", 0.2979, 0, 0.5]], "relaxed_in": "r²SCAN", "before_relaxation": {"source": "a guess, made by putting other elements into another crystal's structure, and relaxing or resizing it with learned potentials", "space_group": "P6/mmm", "cell": {"a": 9.044, "c": 4.045}, "sites": [["Ca", "1a", 0, 0, 0], ["Ca", "2d", "1/3", "2/3", 0.5], ["Ni", "6l", 0.1795, 0.359, 0], ["Al", "3f", 0.5, 0, 0], ["Al", "6k", 0.2976, 0, 0.5]]}}, "values": {"formation_energy_eV_per_atom": -0.536, "energy_above_hull_meV_per_atom": 23, "cohesive_energy_eV_per_atom": 4.23, "band_gap_eV": 0.0, "states_at_fermi_level_per_eV_per_atom": 0.42, "unenhanced_sommerfeld_coefficient_mJ_per_K2_per_mol_of_atoms": 1.0, "density_g_per_cm3": 4.14, "volume_Å3_per_atom": 15.95, "magnetic_order": "none", "dimensions_of_bonding": 3, "is_polar": false, "nearest_neighbours_Å": {"Ni–Al": 2.48, "Ca–Ni": 2.81}, "neighbours": {"Ca1": "6 Ni at 2.81 Å and 12 Al at 3.37 Å", "Ca2": "6 Ni at 3.15 Å and 12 Al (6 at 3.19 and 6 at 3.30 Å)", "Ni": "6 Al (4 at 2.48 and 2 at 2.52 Å), 2 Ni at 2.81 Å and 3 Ca (1 at 2.81 and 2 at 3.15 Å)", "Al1": "4 Ni at 2.52 Å, 4 Al at 2.73 Å and 4 Ca at 3.30 Å", "Al2": "4 Ni at 2.48 Å, 4 Al (2 at 2.70 and 2 at 2.73 Å) and 4 Ca (2 at 3.19 and 2 at 3.37 Å)"}, "lowest_mixture_of_other_formulas": [{"formula": "CaNiAl2", "space_group": "Cmcm", "share_of_atoms": 0.667, "formation_energy_eV_per_atom": -0.5, "structure_is_by_analogy": true}, {"formula": "NiAl", "space_group": "Pm-3m", "share_of_atoms": 0.333, "formation_energy_eV_per_atom": -0.676, "structure_is_from": "the Materials Project"}], "energy_above_that_mixture_meV_per_atom": 23}, "notes_on_the_results": {"notes": ["Another structure of this formula, one built by analogy with a form of CaNi₂Ga₃, in space group Cmcm, lies 5 meV per atom below the crystal, which counts as a tie, and its volume is about 3% larger.", "The relaxed crystal is itself among the listed phases, one built by analogy with a form of CaPd₂Al₃.", "No lower state came from starting with parallel or opposed spins."]}, "run_times": {"relaxation_and_ground_state": ["The learned potential PET-OMat, first guess at the structure, which DFT may not use (18 atoms): 8 s on 4 vCPUs (AMD EPYC).", "r²SCAN single point, 7 runs (18 atoms): from 23 s (144 k-points, light settings) to 64 s (144 k-points, spin-polarised, light settings) on 4 vCPUs (Intel Xeon), summing to 4.8 min.", "r²SCAN single point, 5 runs: from 8 s (18 atoms, 432 k-points) to 40 s (36 atoms, 72 k-points, spin-polarised, light settings) on 16 vCPUs, summing to 2.0 min.", "r²SCAN relaxation, 2 runs (18 atoms, 4 steps): 9 s (144 k-points) and 16 s (432 k-points) on 16 vCPUs (Intel Xeon).", "r²SCAN single point with band energies (18 atoms, 250 k-points, bands at 98 k-points): 10 s on 16 vCPUs (AMD EPYC).", "Together these used 61 vCPU-minutes."]}}